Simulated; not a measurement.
{"formula": "Er2SiO4Se", "space_group": "Pbcm", "property": "lattice thermal conductivity", "of": {"temperature_K": 300}, "method": {"name": "the phonons' Boltzmann equation with three-phonon, four-phonon and isotope scattering, and wave-like tunnelling between branches, on forces from r²SCAN", "program": "Our DFT code, phono3py 4.13 and FourPhonon 1.3, with our own scripts for the force constants", "known_error": "In our test of r²SCAN near 300 K on 44 crystals that are bonded in three dimensions, it lay typically 13% above single crystals' measured values and 50% above polycrystals', and one in ten was off by a factor of 2."}, "notes": ["The crystal is taken as perfectly ordered, and any mixing of its elements on one kind of site, as in a solid solution, would usually lower the conductivity, and greatly if their masses differ widely.", "The conductivity is a mean over directions, for the perfect lattice as it is at 0 K, whether or not that survives to this temperature.", "The force constants were fitted to the forces in 46 randomly displaced supercells, with Born charges found by perturbation theory in our DFT code with r²SCAN.", "The strongest bonds set the cubic forces' share, which says little of a loosely held atom.", "The carriers' medians are weighted by the heat that each mode carries, and that of the free path needn't be the product of the other two. These medians follow whichever modes still carry the heat, so more scattering can raise them.", "Branches are counted from the lowest at each wavevector.", "The phonons' mesh has 147 wavevectors, and a listed mode's share of the heat is that of all its equivalent wavevectors together. The modes nearest Γ also stand for the longer waves that the mesh misses, so their shares, and those of the lowest frequencies, depend on the mesh.", "Tunnelling between branches is in the conductivity, and is left out of the shares of the heat and of the medians.", "The 4f levels of Er, which scatter phonons and hold heat in a real crystal, are left out.", "An element's sites are numbered in the order in which the structure lists them.", "Wavevectors q are in the reciprocal axes of the conventional cell.", "Our tests of these vibrations against measurement had no crystal with a partly filled 4f shell in the core.", "The remaining notes are on the crystal's structure and ground state.", "Er is calculated as trivalent, with its 4f electrons held in the core, so their moment and levels are left out. Its PAW file is pslibrary's, regenerated with an added f projector that was set by agreement with VASP.", "The gap in r²SCAN is usually too narrow, but the 4f levels that are left out, above all Pr's and Tb's, can really lie inside a wide gap, and make the real one narrower still."], "structure": {"cell": {"a": 5.948, "b": 6.859, "c": 10.692}, "sites": [["Er", "4c", 0.1079, 0.25, 0], ["Er", "4d", 0.368, 0.5272, 0.25], ["Si", "4c", 0.6126, 0.25, 0], ["O", "8e", 0.2229, 0.5674, 0.0317], ["O", "8e", 0.4446, 0.2414, 0.6212], ["Se", "4d", 0.0751, 0.871, 0.25]], "relaxed_in": "r²SCAN", "starting_structure": "a calculated one from the Materials Project"}, "values": {"conductivity_W_per_m_K": 2.8, "conductivity_by_axis_W_per_m_K": {"a": 2.4, "b": 3.9, "c": 2.1}, "isotopically_pure_conductivity_W_per_m_K": 2.8, "conductivity_in_100_nm_grains_W_per_m_K": 2.2, "conductivity_by_axis_within_one_100_nm_grain_W_per_m_K": {"a": 1.8, "b": 2.9, "c": 1.8}, "frequency_below_which_heat_is_carried_in_100_nm_grains_cm-1": {"50%": 72, "90%": 319}, "percent_of_heat_by_the_lowest_three_branches_in_100_nm_grains": 43, "lattice_thermal_diffusivity_mm2_per_s": 1.2, "isochoric_heat_capacity_MJ_per_m3_K": 2.29, "heat_carriers": {"median_free_path_nm": 16, "median_speed_km_per_s": 2.2, "median_lifetime_ps": 7.6, "percent_of_heat_capacity_that_carries_half_the_heat": 0.99}, "frequency_below_which_heat_is_carried_cm-1": {"50%": 54, "90%": 269}, "percent_of_heat_by_frequency_cm-1": {"0 to 50": 46, "50 to 100": 28, "100 to 150": 11, "150 to 200": 4, "200 to 250": 1, "250 to 300": 2, "300 to 350": 2, "350 to 400": 1, "400 to 450": 1, "over 450": 4}, "percent_of_heat_by_branch": {"1": 18, "2": 22, "3": 16, "4": 2, "5": 3, "6": 2, "7 to 96": 38}, "modes_that_carry_the_most_heat": [{"branch": 3, "at": "q = (0, 1/7, 0)", "equivalent_wavevectors": 2, "frequency_cm-1": 39, "speed_km_per_s": 5.3, "lifetime_ps": 28, "percent_of_heat": 5.6}, {"branch": 3, "at": "q = (1/7, 0, 0)", "equivalent_wavevectors": 2, "frequency_cm-1": 40, "speed_km_per_s": 4.5, "lifetime_ps": 24, "percent_of_heat": 4.1}, {"branch": 2, "at": "q = (0, 1/7, 0)", "equivalent_wavevectors": 2, "frequency_cm-1": 22, "speed_km_per_s": 3.1, "lifetime_ps": 48, "percent_of_heat": 3.2}, {"branch": 3, "at": "q = (1/7, 1/7, 0)", "equivalent_wavevectors": 4, "frequency_cm-1": 54, "speed_km_per_s": 4.1, "lifetime_ps": 13, "percent_of_heat": 3.0}, {"branch": 2, "at": "q = (1/7, 1/7, 0)", "equivalent_wavevectors": 4, "frequency_cm-1": 32, "speed_km_per_s": 2.7, "lifetime_ps": 27, "percent_of_heat": 3.0}, {"branch": 1, "at": "q = (0, 1/7, 0)", "equivalent_wavevectors": 2, "frequency_cm-1": 20, "speed_km_per_s": 2.7, "lifetime_ps": 53, "percent_of_heat": 2.8}, {"branch": 2, "at": "q = (1/7, 0, 0)", "equivalent_wavevectors": 2, "frequency_cm-1": 25, "speed_km_per_s": 2.9, "lifetime_ps": 37, "percent_of_heat": 2.8}, {"branch": 2, "at": "q = (0, 1/7, 1/3)", "equivalent_wavevectors": 4, "frequency_cm-1": 40, "speed_km_per_s": 3.0, "lifetime_ps": 15, "percent_of_heat": 2.4}], "heat_capacity_weighted_anharmonic_linewidth_percent_of_frequency": 1.8, "cubic_forces_at_classical_thermal_displacements_percent_of_harmonic": 14, "four_phonon_percent_of_heat_carrying_phonons_scattering": 5, "tunnelling_percent_of_conductivity": 10}, "ground_state": {"method": "r²SCAN", "program": "our DFT code", "energy_above_hull_meV_per_atom": 2, "magnetic_order_without_4f_moments": "none"}, "notes_on_the_results": {"notes": ["The conductivity would be 4% higher without four-phonon scattering, and unchanged in the relaxation-time approximation.", "Our own correction for the longest sound waves, which phono3py's mesh samples poorly, gives 13% of the conductivity.", "The grains' walls are taken to scatter every phonon. The conductivity in grains includes 0.28 W/(m K) of tunnelling, which was calculated again with the walls' scattering added to the modes' widths. The values by axis within one grain include tunnelling.", "Tunnelling isn't calculated again for the mean values without four-phonon scattering and with one isotope of each element, but is held at 0.28 W/(m K).", "By the fitted force constants, the lowest optical mode at Γ is 50 cm⁻¹, with 85% of its kinetic energy on Er (82% on Er1); and the lowest mode of the waves that double the cell, at q = (0, 0, 1/2), is 41 cm⁻¹, moving the atoms mostly along b, with 70% of its kinetic energy on Er (45% on Er1 and 25% on Er2), 15% on Se and 10% on O. A mode can be low because its atoms are heavy, so these shares needn't show which atom is held most loosely.", "A separate calculation of its harmonic spectrum, by frozen waves, found no imaginary mode at its own wavevectors."]}, "run_times": {"this_property": ["Drawing of randomly displaced supercells: 2 s on 4 vCPUs (AMD EPYC).", "Our DFT code, r²SCAN single point, 50 runs: from 9 s (96 atoms, 2 k-points) to 61 s (160 atoms, 6 k-points) on 16 vCPUs (AMD EPYC), summing to 20 min.", "Our DFT code, r²SCAN DFPT permittivity and Born charges with their ground state (32 atoms, 24 k-points, 192-point k-mesh for the field's response in a reduced basis): 5.8 min on 16 vCPUs (AMD EPYC).", "phono3py and FourPhonon, phonon Boltzmann transport with three-phonon scattering and randomly sampled four-phonon processes, after a fit of force constants to given forces (32 atoms, 147 three-phonon q-points): 7.9 min on 16 vCPUs (AMD EPYC).", "Together these used 8.9 vCPU-hours."]}}